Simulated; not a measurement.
{"formula": "Ca2Zn3Ga4Ge", "space_group": "P-4m2", "property": "surface energy and work function", "of": {"face": "(1 1 2)", "termination": "ZnGa, with Ca2ZnGa2Ge at 0.58 Å beneath it as cut"}, "method": {"name": "r²SCAN on a slab", "program": "dft", "known_error": "In our r²SCAN tests, work functions were 0.2 eV too low on average and up to 0.7 (37 faces of 16 crystals), and five elements' mean surface energies within 21% of measurement; compounds' are untested."}, "notes": ["The surface stress is rough: in our test on one face of a metal, it went from 0.8 to 1.9 N/m with the mesh and the thickness.", "The cut breaks 10.9 Ca–Ga (3.20 to 3.39 Å), 8.2 Ca–Zn (3.17 to 3.51 Å), 8.2 Zn–Ga (2.56 to 2.60 Å), 2.7 Ca–Ge (3.51 Å), 2.7 Ga–Ga (2.94 Å), 2.7 Ga–Ge (2.60 Å) and 2.7 Zn–Ge (2.94 Å) bonds per nm², for the two new faces together.", "The slab is bare and stoichiometric. A learned potential (PET-OMat) chose its cut and starting positions, from which r²SCAN relaxed it. A reconstruction may have been missed, and no other thickness was tried."], "structure": {"cell": {"a": 4.161, "c": 10.999}, "sites": [["Ca", "2g", 0, 0.5, 0.257], ["Zn", "1a", 0, 0, 0], ["Zn", "2g", 0, 0.5, 0.6358], ["Ga", "1c", 0.5, 0.5, 0.5], ["Ga", "1d", 0, 0, 0.5], ["Ga", "2g", 0, 0.5, 0.8579], ["Ge", "1b", 0.5, 0.5, 0]], "relaxed_in": "r²SCAN", "starting_structure": "a calculated one from the Alexandria database", "slab": {"atoms": 40, "thickness_A": 10.4, "surface_cell": {"a": 5.88, "b": 12.47, "gamma": 90.0}}}, "values": {"surface_energy_J_per_m2": 0.75, "work_function_eV": 3.87, "tensile_surface_stress_averaged_over_directions_N_per_m": 1.6, "outer_atoms_move_out_from_slab_middle_A": {"Ga": -0.1, "Zn": -0.21}}, "ground_state": {"method": "r²SCAN", "program": "dft", "energy_above_hull_meV_per_atom": 52, "magnetic_order": "none"}, "run_times": {"this_property": ["The learned potential PET-OMat, first guess at the structure, which DFT may not use (10 atoms): 13 s on 4 vCPUs (AMD EPYC).", "The learned potential PET-OMat, screening and relaxations of candidate slabs, 3 runs (at most 112 atoms): from 28 s (1 face) to 5.2 min (13 faces) on 16 vCPUs, summing to 6.2 min.", "r²SCAN relaxation in a fixed cell, 4 runs (cell with vacuum): from 20 s (10 atoms, 81 k-points, 4 steps) to 62 s (30 atoms, 36 k-points, 4 steps) on 16 vCPUs, summing to 3.0 min.", "r²SCAN single point, 7 runs: from 11 s (10 atoms, 1,014 k-points) to 3.2 min (40 atoms, 50 k-points, cell with vacuum) on 16 vCPUs, summing to 6.8 min.", "r²SCAN single point (10 atoms, 169 k-points, cell with vacuum): 77 s on 4 vCPUs (Intel Xeon).", "Together these used 4.4 vCPU-hours.", "These runs were for 4 cuts of its faces together."]}}